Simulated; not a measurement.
{"formula": "Rb2Ag2BaCl6", "space_group": "C2/m", "property": "refractive index and optical absorption", "method": {"name": "r²SCAN+rVV10 by independent particles, moved to HSE06's gap, without excitons, local fields, phonons or spin–orbit coupling", "program": "dft", "known_error": "In our tests on 54 crystals with direct gaps over 1.2 eV, it missed the refractive index measured below the gap by 3% on average, while Abbe numbers were about a quarter too high, and absorption near the edge was often only half the measured."}, "notes": ["The onsets rest on HSE06's gap, which is too narrow in such halides, and leave out excitons, which lower a real edge and so take back part of that error. In our tests on five, that gap lay from 1.5 eV under the measured edge of absorption to 0.3 above it.", "The remaining notes are on the crystal's structure and ground state.", "r²SCAN+rVV10 puts Cu's and Ag's filled d levels too high, so such a compound's gap is typically 1 to 2 eV too narrow, and can close."], "values": {"refractive_index_at_long_wavelengths": 1.67, "electronic_permittivity": 2.81, "refractive_index_at_589_nm": 1.7, "refractive_index_at_589_nm_by_polarisation": {"at 4° from c": 1.68, "along b": 1.68, "nearly perpendicular to the bc plane": 1.74}, "birefringence_at_long_wavelengths": 0.057, "birefringence_at_589_nm": 0.061, "abbe_number": 37, "onset_of_direct_absorption_at_1_per_μm_eV": 4.77, "onset_above_band_gap_eV": 0.37, "onset_of_direct_absorption_at_10_per_μm_eV": 5.58, "direct_absorption_at_589_nm_per_μm": 0, "efficiency_of_an_ideal_solar_cell_0.5_μm_thick_by_direct_absorption_percent": 0.0}, "structure": {"cell": {"a": 14.013, "b": 7.548, "c": 7.481, "beta": 116.45}, "sites": [["Rb", "4i", 0.2387, 0, 0.6823], ["Ag", "4i", 0.4308, 0, 0.2953], ["Ba", "2a", 0, 0, 0], ["Cl", "4i", 0.2364, 0, 0.115], ["Cl", "8j", 0.0704, 0.2616, 0.3406]], "relaxed_in": "r²SCAN+rVV10", "starting_structure": "a calculated one from the Alexandria database"}, "ground_state": {"method": "r²SCAN+rVV10", "program": "dft", "energy_above_hull_meV_per_atom": 98, "magnetic_order": "none"}, "notes_on_the_results": {"notes": ["Every transition is moved up by 1.01 eV, which makes the least direct gap 4.50 eV, as in HSE06. The band gap in HSE06 is 4.40 eV, and without phonons nothing is absorbed between the two.", "The transition across r²SCAN+rVV10's least direct gap, at Γ, is forbidden or nearly so: its Kane energy 2|p|²/m is under 0.01 eV. The first transition at that point whose mean Kane energy is 1 eV or more lies 2.74 eV higher.", "Some polarisation reaches 1 per μm at 4.63 eV, and at 5.09 eV all of them do, a spread of 0.46 eV. The first polarisation lies along b and the last at 4° from c, 90° apart.", "Up to 12 eV, the mean ε₂, smoothed by 0.1 eV, has peaks of 3.2 at 8.2 eV and 3.3 at 9.0 eV."]}, "run_times": {"this_property": ["HSE06 single point with band energies (11 atoms, 16 k-points, bands at 3 k-points): 16 s on 16 vCPUs (Intel Xeon).", "r²SCAN+rVV10 single point with independent-particle optics (11 atoms, 48 k-points, 24-point k-mesh for the optics, 121 bands, k·p interpolation between the k-points): 96 s on 4 vCPUs (Intel Xeon).", "r²SCAN+rVV10 single point with independent-particle optics (11 atoms, 48 k-points, 1 k-point for the optics, 31 empty bands): 74 s on 4 vCPUs (Intel Xeon).", "Together these used 16 vCPU-minutes."]}}